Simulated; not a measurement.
{"series": "A molecule breaks one of a surface atom's bonds (the proton's relay: none; the surface: Si(100)-(2×1), with one F on each dimer atom; the site: 1; the bond: to *SiF (a dimer bond); the atom's end groups: F; the atom's bonds to the solid: 3; the atom's replaced neighbours: 1 Ge)", "what_changes": "the etchant", "about": "These values are gathered from the members' own records, and the series may have further members that aren't given here. A pair of members is compared in the methods that have both. The methods disagree on it if two put it in opposite orders, each by more than any stated margin, and it's otherwise too close to tell if one is within that margin. Signs are counted likewise. A percentage is null where the mean size is within the margin. Agreement between methods doesn't show that they're right.", "quantities": [{"quantity": "the adsorption energy, in eV", "methods_and_checks": ["Plane-wave PAW DFT on slabs in the DFT code, with no zero-point terms. A learned potential proposed the structures, r²SCAN+rVV10 converged them, and any other method is a single point on those. Where 17 saddles from the same search were set against experiments, mostly for small molecules on silicon and metals, r²SCAN+rVV10's energy from the gas was off by 0.38 eV on average (70% of their mean size), and too low in 16. Against seven measured activation energies of eliminations from silanes, halodisilanes and germanes in the gas, r²SCAN+rVV10 with zero-point terms was off by 0.18 eV on average (8%), and missed our mark on the changes between like reactions (0.28 eV off, or about 100% of their mean size). On those molecules ωB97M-V (7%) and CCSD(T) (5%) met our marks. The highest step of one atom's removal didn't predict the measured activation energies of eight whole etches of Si and SiO₂, and missed our mark. Three of those, all by halogens or their atoms, had a stage for which no path to a stable product was found, and the other five were off by 0.8 eV on average (about 80%). RPBE has no dispersion term, so can put a state that dispersion binds, as it does a large adsorbed molecule, far too high. The methods' agreement is therefore also counted without it."], "members": [{"member": "F₂", "note": "Its own record lists a doubt. A search for the etchant's first reaction there has a record of its own.", "r²SCAN+rVV10": -0.23, "HSE06-D3(BJ)": -0.02, "rev-vdW-DF2": -0.17, "RPBE": 0.18}, {"member": "HF", "r²SCAN+rVV10": -0.42, "HSE06-D3(BJ)": -0.32, "rev-vdW-DF2": -0.33, "RPBE": 0.0, "ωB97M-V": -0.41}], "agreement": {"margin": 0.03, "all methods but RPBE": {"on_each_member's_sign": {"agree": 1, "disagree": 0, "too_close_to_tell": 1}, "on_each_pair's_order": {"agree": 1, "disagree": 0}}, "all methods": {"on_each_member's_sign": {"agree": 0, "disagree": 1, "too_close_to_tell": 1}, "on_each_pair's_order": {"agree": 1, "disagree": 0}}, "HSE06-D3(BJ) against r²SCAN+rVV10": {"on_each_member's_sign": {"agree": 1, "disagree": 0, "too_close_to_tell": 1}, "on_each_pair's_order": {"agree": 1, "disagree": 0}, "mean_difference": 0.155, "mean_absolute_difference_as_percent_of_the_mean_size": 47.7, "mean_absolute_difference_in_changes_between_members_as_percent_of_their_mean_size": 57.9}, "rev-vdW-DF2 against r²SCAN+rVV10": {"on_each_member's_sign": {"agree": 2, "disagree": 0}, "on_each_pair's_order": {"agree": 1, "disagree": 0}, "mean_difference": 0.075, "mean_absolute_difference_as_percent_of_the_mean_size": 23.1, "mean_absolute_difference_in_changes_between_members_as_percent_of_their_mean_size": 15.8}, "RPBE against r²SCAN+rVV10": {"on_each_member's_sign": {"agree": 0, "disagree": 1, "too_close_to_tell": 1}, "on_each_pair's_order": {"agree": 1, "disagree": 0}, "mean_difference": 0.415, "mean_absolute_difference_as_percent_of_the_mean_size": 127.7, "mean_absolute_difference_in_changes_between_members_as_percent_of_their_mean_size": 5.3}}}, {"quantity": "the reaction energy, in eV", "methods_and_checks": ["Plane-wave PAW DFT on slabs in the DFT code, with no zero-point terms. A learned potential proposed the structures, r²SCAN+rVV10 converged them, and any other method is a single point on those. Where 17 saddles from the same search were set against experiments, mostly for small molecules on silicon and metals, r²SCAN+rVV10's energy from the gas was off by 0.38 eV on average (70% of their mean size), and too low in 16. Against seven measured activation energies of eliminations from silanes, halodisilanes and germanes in the gas, r²SCAN+rVV10 with zero-point terms was off by 0.18 eV on average (8%), and missed our mark on the changes between like reactions (0.28 eV off, or about 100% of their mean size). On those molecules ωB97M-V (7%) and CCSD(T) (5%) met our marks. The highest step of one atom's removal didn't predict the measured activation energies of eight whole etches of Si and SiO₂, and missed our mark. Three of those, all by halogens or their atoms, had a stage for which no path to a stable product was found, and the other five were off by 0.8 eV on average (about 80%). RPBE has no dispersion term, so can put a state that dispersion binds, as it does a large adsorbed molecule, far too high. The methods' agreement is therefore also counted without it."], "members": [{"member": "F₂", "note": "Its own record lists a doubt. A search for the etchant's first reaction there has a record of its own.", "r²SCAN+rVV10": -8.56, "HSE06-D3(BJ)": -8.25, "rev-vdW-DF2": -8.01, "RPBE": -7.26, "ωB97M-V": -8.65}, {"member": "HF", "r²SCAN+rVV10": -1.7, "HSE06-D3(BJ)": -1.42, "rev-vdW-DF2": -1.47, "RPBE": -0.91, "ωB97M-V": -1.74}], "agreement": {"margin": 0.03, "all methods but RPBE": {"on_each_member's_sign": {"agree": 2, "disagree": 0}, "on_each_pair's_order": {"agree": 1, "disagree": 0}}, "all methods": {"on_each_member's_sign": {"agree": 2, "disagree": 0}, "on_each_pair's_order": {"agree": 1, "disagree": 0}}, "HSE06-D3(BJ) against r²SCAN+rVV10": {"on_each_member's_sign": {"agree": 2, "disagree": 0}, "on_each_pair's_order": {"agree": 1, "disagree": 0}, "mean_difference": 0.295, "mean_absolute_difference_as_percent_of_the_mean_size": 5.8, "mean_absolute_difference_in_changes_between_members_as_percent_of_their_mean_size": 0.4}, "rev-vdW-DF2 against r²SCAN+rVV10": {"on_each_member's_sign": {"agree": 2, "disagree": 0}, "on_each_pair's_order": {"agree": 1, "disagree": 0}, "mean_difference": 0.39, "mean_absolute_difference_as_percent_of_the_mean_size": 7.6, "mean_absolute_difference_in_changes_between_members_as_percent_of_their_mean_size": 4.7}, "ωB97M-V against r²SCAN+rVV10": {"on_each_member's_sign": {"agree": 2, "disagree": 0}, "on_each_pair's_order": {"agree": 1, "disagree": 0}, "mean_difference": -0.065, "mean_absolute_difference_as_percent_of_the_mean_size": 1.3, "mean_absolute_difference_in_changes_between_members_as_percent_of_their_mean_size": 0.7}, "RPBE against r²SCAN+rVV10": {"on_each_member's_sign": {"agree": 2, "disagree": 0}, "on_each_pair's_order": {"agree": 1, "disagree": 0}, "mean_difference": 1.05, "mean_absolute_difference_as_percent_of_the_mean_size": 20.4, "mean_absolute_difference_in_changes_between_members_as_percent_of_their_mean_size": 7.4}}}]}